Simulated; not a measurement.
{"formula": "Al5C3N", "space_group": "P6_3/mmc", "property": "lattice thermal conductivity", "of": {"temperature_K": 600}, "method": {"name": "the phonons' Boltzmann equation with three-phonon, four-phonon and isotope scattering, and wave-like tunnelling between branches, on forces from r²SCAN", "program": "The DFT code, phono3py 4.13 and FourPhonon 1.3, with our own scripts for the force constants", "known_error": "In our test of r²SCAN near 300 K on 44 crystals that are bonded in three dimensions, it lay typically 13% above single crystals' measured values and 50% above polycrystals', and one in ten was off by a factor of 2."}, "notes": ["The conductivity is a mean over directions, for the perfect lattice as it is at 0 K, whether or not that survives to this temperature.", "The force constants were fitted to the forces in 52 randomly displaced supercells, with Born charges found by perturbation theory with r²SCAN.", "The strongest bonds set the cubic forces' share, which says little of a loosely held atom.", "The carriers' medians are weighted by the heat that each mode carries, and that of the free path needn't be the product of the other two. These medians follow whichever modes still carry the heat, so more scattering can raise them.", "Branches are counted from the lowest at each wavevector.", "The phonons' mesh has 363 wavevectors, and a listed mode's share of the heat is that of all its equivalent wavevectors together. The modes nearest Γ also stand for the longer waves that the mesh misses, so their shares, and those of the lowest frequencies, depend on the mesh.", "Tunnelling between branches is in the conductivity, and is left out of the shares of the heat and of the medians.", "An element's sites are numbered in the order in which the structure lists them.", "Wavevectors q are in the reciprocal axes of the conventional cell.", "The remaining notes are on the crystal's structure and ground state.", "A measured crystal that otherwise matches it is reported with a distortion to a lower symmetry, which the calculated one lacks.", "The gap in r²SCAN is typically 20 to 30% too narrow, by our tests."], "structure": {"cell": {"a": 3.328, "c": 20.805}, "sites": [["Al", "2c", "1/3", "2/3", 0.25], ["Al", "4e", 0, 0, 0.1541], ["Al", "4f", "1/3", "2/3", 0.0479], ["C", "2a", 0, 0, 0], ["C", "4f", "1/3", "2/3", 0.1401], ["N", "2b", 0, 0, 0.25]], "relaxed_in": "r²SCAN", "starting_structure": "a calculated one from the Alexandria database"}, "values": {"conductivity_W_per_m_K": 8.1, "conductivity_by_axis_W_per_m_K": {"a": 8.3, "b": 8.3, "c": 7.6}, "isotopically_pure_conductivity_W_per_m_K": 8.1, "conductivity_in_100_nm_grains_W_per_m_K": 6.7, "conductivity_by_axis_within_one_100_nm_grain_W_per_m_K": {"a": 7.2, "b": 7.2, "c": 5.7}, "frequency_below_which_heat_is_carried_in_100_nm_grains_cm-1": {"50%": 216, "90%": 460}, "percent_of_heat_by_the_lowest_three_branches_in_100_nm_grains": 21, "lattice_thermal_diffusivity_mm2_per_s": 2.4, "isochoric_heat_capacity_MJ_per_m3_K": 3.3, "heat_carriers": {"median_free_path_nm": 6.9, "median_speed_km_per_s": 5.1, "median_lifetime_ps": 1.5, "percent_of_heat_capacity_that_carries_half_the_heat": 2.0}, "frequency_below_which_heat_is_carried_cm-1": {"50%": 187, "90%": 440}, "percent_of_heat_by_frequency_cm-1": {"0 to 100": 25, "100 to 200": 30, "200 to 300": 13, "300 to 400": 18, "400 to 500": 8, "500 to 600": 2, "over 600": 4}, "percent_of_heat_by_branch": {"1": 12, "2": 10, "3": 7, "4": 9, "5": 9, "6": 2, "7 to 54": 51}, "modes_that_carry_the_most_heat": [{"branch": 5, "at": "q = (1/11, 0, 1/3)", "equivalent_wavevectors": 12, "frequency_cm-1": 123, "speed_km_per_s": 9.7, "lifetime_ps": 3.9, "percent_of_heat": 6.3}, {"branch": 1, "at": "q = (1/11, 0, 1/3)", "equivalent_wavevectors": 12, "frequency_cm-1": 70, "speed_km_per_s": 5.6, "lifetime_ps": 7.4, "percent_of_heat": 4.1}, {"branch": 2, "at": "q = (1/11, 0, 0)", "equivalent_wavevectors": 6, "frequency_cm-1": 68, "speed_km_per_s": 6.3, "lifetime_ps": 9.4, "percent_of_heat": 3.9}, {"branch": 2, "at": "q = (0, 0, 1/3)", "equivalent_wavevectors": 2, "frequency_cm-1": 35, "speed_km_per_s": 6.4, "lifetime_ps": 53, "percent_of_heat": 3.4}, {"branch": 1, "at": "q = (0, 0, 1/3)", "equivalent_wavevectors": 2, "frequency_cm-1": 35, "speed_km_per_s": 6.4, "lifetime_ps": 53, "percent_of_heat": 3.4}, {"branch": 4, "at": "q = (1/11, 0, 0)", "equivalent_wavevectors": 6, "frequency_cm-1": 109, "speed_km_per_s": 9.5, "lifetime_ps": 3.2, "percent_of_heat": 3.0}, {"branch": 1, "at": "q = (1/11, 0, 0)", "equivalent_wavevectors": 6, "frequency_cm-1": 61, "speed_km_per_s": 5.4, "lifetime_ps": 8.3, "percent_of_heat": 2.5}, {"branch": 9, "at": "q = (1/11, 1/11, 1/3)", "equivalent_wavevectors": 12, "frequency_cm-1": 194, "speed_km_per_s": 8.6, "lifetime_ps": 2.4, "percent_of_heat": 2.2}], "heat_capacity_weighted_anharmonic_linewidth_percent_of_frequency": 3.9, "cubic_forces_at_classical_thermal_displacements_percent_of_harmonic": 17, "four_phonon_percent_of_heat_carrying_phonons_scattering": 8, "tunnelling_percent_of_conductivity": 11}, "ground_state": {"method": "r²SCAN", "program": "dft", "energy_above_hull_meV_per_atom": 47, "magnetic_order": "none"}, "notes_on_the_results": {"notes": ["The conductivity would be 10% higher without four-phonon scattering, and unchanged in the relaxation-time approximation.", "Our own correction for the longest sound waves, which phono3py's mesh samples poorly, gives 8% of the conductivity.", "The grains' walls are taken to scatter every phonon. The conductivity in grains includes 0.90 W/(m K) of tunnelling, which was calculated again with the walls' scattering added to the modes' widths. The values by axis within one grain include tunnelling.", "Tunnelling isn't calculated again for the mean values without four-phonon scattering and with one isotope of each element, but is held at 0.89 W/(m K).", "By the fitted force constants, the lowest optical mode at Γ is 91 cm⁻¹, moving the atoms mostly perpendicular to c, with 70% of its kinetic energy on Al (42% on Al2 and 24% on Al1), 18% on C (18% on C2) and 12% on N; and the lowest mode of the waves that double the cell, at A, is 52 cm⁻¹, moving the atoms mostly perpendicular to c, with 73% of its kinetic energy on Al (30% on Al2 and 27% on Al3) and 19% on C (13% on C2). A mode can be low because its atoms are heavy, so these shares needn't show which atom is held most loosely.", "A separate calculation of its harmonic spectrum, by frozen waves, found no imaginary mode at its own wavevectors."]}, "run_times": {"this_property": ["Drawing of randomly displaced supercells: 2 s on 4 vCPUs (AMD EPYC).", "r²SCAN single point, 56 runs: from 4 s (72 atoms, 9 k-points) to 18 s (90 atoms, 24 k-points) on 16 vCPUs (AMD EPYC), summing to 8.1 min.", "r²SCAN DFPT permittivity and Born charges with their ground state (18 atoms, 128 k-points, further k-points of its own for the field's response): 13 s on 16 vCPUs (AMD EPYC).", "phono3py and FourPhonon, phonon Boltzmann transport with three-phonon scattering and randomly sampled four-phonon processes, after a fit of force constants to given forces (18 atoms, 363 three-phonon q-points): 4.4 min on 16 vCPUs (AMD EPYC).", "Together these used 3.4 vCPU-hours."]}}